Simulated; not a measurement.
{"step": "MoCl4* + SiCl3* → MoCl3* + SiCl4*", "face": "tetragonal MoSi₂(112)", "about": "Part of a network of reactions for the thermal atomic layer deposition of MoSi2 on itself. The slab was cut from the crystal at rev-vdW-DF2's lattice (a = 3.215, c = 7.867 Å), and is 8.3 Å thick, with its lowest 57% of atoms held and Si outermost. In rev-vdW-DF2 it had the lowest surface energy of 19 endings of 9 low-index faces that aren't polar, each in its smallest cell, at chemical potentials midway between those of the film's equilibria with its two neighbouring solids. In rev-vdW-DF2's tests of this slab with Cl, CO and an adatom, a finer k-mesh than the energies' moved an energy of adsorption by up to 0.02 eV (1.8%), a wider cell (where the site was the same) by 0.03 eV (2.3%), and more held layers by 0.09 eV (7.4%), where the percentages are of those energies' mean size. Its outer atoms shift off their symmetric places, in patterns that lie within 0.02 eV a cell of one another. The film is taken to be this form of the crystal, though it may grow in another, or be amorphous.", "method": "Plane-wave PAW DFT in our DFT code. rev-vdW-DF2 made the structures and vibrations, from starts that learned potentials proposed, and r²SCAN+rVV10, optB88-vdW and RPBE are single points on those structures. optB88-vdW is close kin to rev-vdW-DF2, so their agreement shows little, and RPBE has no dispersion, so it binds large fragments too weakly. A star marks what is adsorbed. Each fragment is alone in its cell on a clean face, where a film that grows is crowded and rough. Energies are electronic, with no zero-point energy unless they say so. The slab is Mo24Si60, with its lowest 48 atoms held, in a cell of 1.24 nm² by 27.5 Å, with a dipole correction. Its k-mesh is 2×2 shifted for structures and 3×3 for energies, which are extrapolated from a Gaussian smearing of 0.2 eV. Each energy had a search for lower electronic states. rev-vdW-DF2's also tested for a magnet, and the other methods have spin only where it found one. Wavenumbers are with the slab held still, so by the reduced mass the stretch of a bond to one of its atoms is too low, by up to about half where that atom is much the lighter. Reactants and products are each at their lowest found, and apart, from runs that aren't among those timed here. For a metal complex that any cycle doses, a whole silane, H2, O2, O3 and N2O, that is only among the forms in which it lands from the gas. Atoms count as bonded within 1.22 times the sum of their covalent radii plus 0.1 Å, and hollows of different stacking aren't told apart.", "search": "The learned potential PET-MAD began 36 scans and 80 guesses with the bonds half made, and refined the lowest, which it also tried at 24 other places. Another learned potential climbed from 32 copies of the lowest tops. DFT tried 1 of the lowest paths, and a lower one may exist. Moves between sites and conformers are taken to be faster than the step. One calculator jumped between all these structures, which is the likely cause of any warning on its trajectory's energy.", "known_errors": ["Against 15 barriers of small molecules on Ru, Rh, Ir and NiAl, derived from measurements (three are those of functionals that match molecular beams, one of them RPBE), the mean absolute error was 0.41 eV (46% of the mean size) in rev-vdW-DF2, 0.50 (55%) in r²SCAN+rVV10, 0.35 (39%) in optB88-vdW and 0.16 (18%) in RPBE. On average rev-vdW-DF2 put the 7 from the gas 0.56 eV (77%) too low, the 5 splittings on the surface 0.29 eV (31%) too low and the 3 recombinations 0.28 eV (22%) too high. In rev-vdW-DF2, 29 differences between them of over 0.2 eV (0.87 on average) were 58% off, and 86% had the right sign. So rev-vdW-DF2 missed our pass mark (0.2 eV and 25%, with differences under 50% off and 85% right in sign). RPBE met it. Trends between faces are barely tested. No measured case had a halogen, a precursor or a large ligand, or was on Mo or a silicide.", "In all 26 whole reactions that were checked against tabulated enthalpies (of metal halides, carbonyls and RuO₄), all four methods put the way from the gaseous precursor to the film too far uphill, by a mean 1.6 to 1.9 eV a molecule (47% to 57% of the mean size). Their spread doesn't show this error, and how it's shared among the steps is unknown.", "A random 162 steps were searched again on PET-MAD alone, about three times as hard and from another seed. In rev-vdW-DF2 its top was over 0.1 eV lower (about 14% of a typical barrier) in 24, and that much higher in 11. Only 10 of the lower ones were converged saddles that lead to the products, and those were at most 0.5 eV lower.", "As a test of the program alone, VASP made r²SCAN+rVV10 single points on the same structures for 1099 steps of smaller fragments without spin. Its barriers differed from our DFT code's by a mean 0.004 eV (0.6% of their mean size), and by at most 0.03."], "outcome": "On the lowest proposed path DFT couldn't converge this step's saddle, so the barrier is only an estimate, which may be too high or too low. The top is no stationary point: DFT relaxed it with its reacting coordinates held where PET-MAD's path was highest, and with springs on any other bond within the adsorbate that was about to part. Its distances from the slab were held too, as a first relaxation slid away from that point or was otherwise unsound. ", "reaction_energy_eV": {"rev-vdW-DF2": -0.67, "r²SCAN+rVV10": -0.63, "optB88-vdW": -0.53, "RPBE": -0.93, "range": "0.40 eV, 58% of their mean size (0.14 eV without RPBE)", "signs": "agree"}, "in_rev-vdW-DF2": {"apart": {"MoCl4*": "Mo to 1 Mo and 2 Si; Cl to 1 Si (×3)", "SiCl3*": "Si to 1 Si", "MoCl3*": "Mo to 2 Mo and 5 Si; Cl to 1 Si (×3)", "SiCl4*": "no bond to the slab"}, "at_the_top": {"bonds_to_the_slab_Å": {"Mo1–Si(s)": [2.39, 2.46, 3.04], "Mo1–Mo(s)": [2.57], "Cl2–Si(s)": [2.22], "Cl4–Si(s)": [2.2], "Si7–Si(s)": [2.38]}, "own_bonds_Å": {"Mo1–Cl3": 2.34, "Mo1–Cl4": 2.6, "Mo1–Cl5": 2.42, "Cl6–Si7": 2.08, "Si7–Cl8": 2.09, "Si7–Cl9": 2.07}, "bader_charge_e": -1.7, "bader_charges_e": {"Mo1": 0.91, "Cl2": -0.69, "Cl3": -0.5, "Cl4": -0.67, "Cl5": -0.53, "Cl6": -0.72, "Si7": 1.89, "Cl8": -0.7, "Cl9": -0.69}, "work_function_eV": {"clean": 4.58, "with_it": 5.38}, "d_band_centre_of_the_bonded_atoms_when_clean_eV": -0.28, "largest_move_of_a_slab_atom_Å": 0.78, "wavenumbers_cm-1": "20i 22 28 47 52 61 86 92 96 102 110 118 126 137 147 163 171 181 207 247 253 266 282 336 460 514 527", "structure_Å": "Mo1 0.00 0.00 1.25; Cl2 -1.22 3.43 1.53; Cl3 1.08 1.01 3.07; Cl4 -2.35 -0.55 2.19; Cl5 0.57 -2.19 2.09; Cl6 3.00 4.73 3.07; Si7 1.24 5.70 2.55; Cl8 1.55 7.75 2.83; Cl9 -0.09 5.21 4.05; Mo(s) -0.84 0.34 -1.16; Si(s) 1.67 -0.63 -0.34; Si(s) 1.11 1.85 0.08; Si(s) -2.62 -0.96 0.05; Si(s) -1.87 2.55 -0.40; Si(s) 1.23 5.62 0.16"}}, "notes": ["SiCl4* is taken as it lands from the gas, with no full bond from its Si to the slab. A form with one may be much lower, and may be the one in which it lands on another face."], "doubts": ["Some of these results are doubtful; see the notes after them."], "notes_on_the_results": {"doubts": ["The top moves distant atoms of the slab by up to 0.56 Å, so its energy may include a change of the face itself."]}, "run_times": ["a search for a fragment's poses with the learned potential PET-MAD (89 atoms): 1,670 s on 16 vCPUs (AMD EPYC).", "a search for a step's saddles with the learned potential PET-MAD (93 atoms): 3,870 s on 16 vCPUs (AMD EPYC).", "rev-vdW-DF2 search for a saddle and its ends in our DFT code, with the learned potential PET-MAD choosing the steps, 3 runs (93 atoms): 1,727 to 7,203 s each on 16 vCPUs (AMD EPYC).", "rev-vdW-DF2 relaxation of a slab in our DFT code (84 atoms): 23 s on 16 vCPUs (AMD EPYC).", "rev-vdW-DF2 single point on a slab in our DFT code, with a search for lower electronic states, 3 runs (84 to 93 atoms): 18 to 336 s each on 16 vCPUs (AMD EPYC).", "r²SCAN+rVV10 single point on a slab in our DFT code, with a search for lower electronic states, 2 runs (84 to 93 atoms): 123 to 202 s each on 16 vCPUs (AMD EPYC).", "optB88-vdW single point on a slab in our DFT code, with a search for lower electronic states, 2 runs (84 to 93 atoms): 34 to 68 s each on 16 vCPUs (AMD EPYC).", "RPBE single point on a slab in our DFT code, with a search for lower electronic states, 2 runs (84 to 93 atoms): 23 to 47 s each on 16 vCPUs (AMD EPYC).", "searches for saddles and their ends with a learned potential, and not DFT (93 atoms): 26 s on one shared H100.", "rev-vdW-DF2 relaxation of a held top in our DFT code, with the learned potential PET-MAD choosing the steps (93 atoms): 904 s on 16 vCPUs (Intel Xeon).", "rev-vdW-DF2 force constants of an adsorbate by finite differences in our DFT code, 2 runs (93 atoms): 687 to 918 s each on 16 vCPUs (AMD EPYC)."]}